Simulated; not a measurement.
{"formula": "WF6", "space_group": "Pnma", "property": "orbital make-up of the electronic states", "method": {"name": "r²SCAN+rVV10, with Löwdin's projections of the states", "program": "our DFT code", "known_error": "In our tests on 61 crystals, our DFT code and VASP agreed within 0.05 eV on a centre and 1 point on a share nine times in ten, but another choice of orbitals often changes a share by 10 to 60% of itself, and typically moves a centre by 0.1 eV, or by 0.3 for an early metal's d and 0.7 for a metal's p."}, "notes": ["Our DFT code projects the states on free atoms' orbitals, made orthogonal by Löwdin's method, and our own script averages over energy, so counts and shares are approximate.", "A shell's centre is the mean energy of the middle 80% of its filled states, over all its element's atoms, and its marks are the means around their 10% and 90% points. Its count includes its share of the bonds, so a formally empty shell has one too.", "What a shell has below the lowest energy that is counted, as in the 2s bands of N, O and F, is left out, so its count can be short.", "Energies are from the valence-band top, and states are counted down to −12 eV. A shell may have gaps between its marks, so its centre is a mean and needn't be a level. Weight in a distant band can pull a mark far out, and the centre too.", "The shares of the highest filled and the lowest empty state are means over any states that are degenerate with them. Those within 0.3 eV can differ, since a flatter band nearby can outweigh that state.", "The rest of the states lies in shells that aren't named, such as most elements' outer s, or in no orbital, as between the atoms. Most metals' empty p shells aren't projected on, so their neighbours' counts and shares take in part of that weight.", "These states are calculated without spin–orbit coupling, which would split W 5d.", "The remaining notes are on the crystal's structure and ground state.", "In a crystal of molecules, the gap in r²SCAN+rVV10 was typically 35 to 45% narrower than by G₀W₀ in our tests.", "With spin–orbit coupling a gap in r²SCAN+rVV10 is usually too narrow, so it needn't be nearer the real one than the gap without."], "structure": {"cell": {"a": 9.209, "b": 8.42, "c": 4.88}, "sites": [["W", "4c", 0.127, 0.25, 0.0842], ["F", "4c", 0.0096, 0.25, 0.7797], ["F", "4c", 0.2439, 0.25, 0.3903], ["F", "8d", 0.0125, 0.096, 0.2414], ["F", "8d", 0.2413, 0.0956, 0.9289]], "relaxed_in": "r²SCAN+rVV10", "starting_structure": "a measured one from the Crystallography Open Database"}, "values": {"filled_shells": {"W 5d": {"electrons_per_atom": 2.7, "centre_eV": -3.48, "lower_mark_eV": -4.1, "upper_mark_eV": -2.9}, "F 2p": {"electrons_per_atom": 5.4, "centre_eV": -1.42, "lower_mark_eV": -3.7, "upper_mark_eV": -0.2}}, "shares_within_0.3_eV_of_the_valence_band_top_percent": {"F 2p": 100}, "shares_within_0.3_eV_of_the_conduction_band_bottom_percent": {"W 5d": 65, "F 2p": 31, "the rest": 4}, "shares_of_the_highest_filled_state_percent": {"F 2p": 100}, "shares_of_the_lowest_empty_state_percent": {"W 5d": 64, "F 2p": 30, "the rest": 6}}, "ground_state": {"method": "r²SCAN+rVV10", "program": "our DFT code", "energy_above_hull_meV_per_atom": 0, "magnetic_order": "none"}, "notes_on_the_results": {"notes": ["The remaining notes are on the crystal's structure and ground state.", "Its volume ends 6% smaller than in the measured structure from which it began. The calculation leaves out thermal and zero-point expansion."]}, "run_times": {"this_property": ["Our DFT code, r²SCAN+rVV10 single point with density of states (28 atoms, 45 k-points, 504-point k-mesh for the density of states): 45 s on 16 vCPUs (AMD EPYC)."]}}